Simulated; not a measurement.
{"formula": "NaLa(SO4)2·H2O", "space_group": "P3_121", "property": "elastic stiffness", "method": {"name": "r²SCAN, from the stresses under small strains with the atoms relaxed, at 0 K", "program": "dft", "known_error": "In our tests of r²SCAN on semiconductors and insulators without moments, the bulk modulus was typically 6% from the measured one (167 crystals), and the shear modulus 4%, mostly too high (57)."}, "notes": ["The remaining notes are on the crystal's structure and ground state.", "The gap in r²SCAN is typically 20 to 30% too narrow, by our tests."], "caution": "Some of these results are doubtful; see the notes after them.", "structure": {"cell": {"a": 7.075, "c": 12.956}, "sites": [["Na", "3a", 0.4759, 0, "1/3"], ["La", "3b", 0.435, 0, "5/6"], ["H", "6c", 0.06, 0.9534, 0.5311], ["S", "6c", 0.0119, 0.4551, 0.413], ["O", "3b", 0.0762, 0, "5/6"], ["O", "6c", 0.1171, 0.6191, 0.8459], ["O", "6c", 0.1322, 0.3953, 0.9854], ["O", "6c", 0.1345, 0.64, 0.3412], ["O", "6c", 0.1607, 0.4068, 0.473]], "relaxed_in": "r²SCAN", "starting_structure": "a measured one from the Crystallography Open Database"}, "values": {"bulk_modulus_GPa": null, "shear_modulus_GPa": null, "young_modulus_GPa": null, "poisson_ratio": null, "elastically_stable": null, "elastic_constants_GPa": null, "density_g_per_cm3": 3.3}, "ground_state": {"method": "r²SCAN", "program": "dft", "energy_above_hull_meV_per_atom": 0, "magnetic_order": "none"}, "notes_on_the_results": {"notes": ["A strain of about 1% moves atoms by up to 0.56 Å, too far for the stresses to be taken as linear in it, so there are no reliable elastic constants. The crystal is very soft along that motion, or unstable. Atoms of the site H move furthest, one of them roughly along [011], under the strain ε₃ = +1%, ε₄ = +0.8%, ε₅ = −1.3% (x along a and y in the plane of a and b).", "A linear fit to the stresses all the same gives, in GPa, C₁₁ = 96.5, C₁₂ = 32.8, C₁₃ = 35.2, C₃₃ = 91.7, C₄₄ = 7.9, C₁₄ = 2.0 (atoms relaxed under strains of about 1%, x along a and y in the plane of a and b). Hill's mean of those gives a bulk modulus of 54.6 GPa and a shear modulus of 17.9 GPa. These numbers may be far off, and don't count as results.", "The remaining notes are on the crystal's structure and ground state.", "Learned potentials relaxed some other structures of this formula and put them higher, and DFT didn't calculate them, so one may still be lower."]}, "run_times": {"this_property": ["r²SCAN relaxation in a fixed cell for the elastic constants, 4 runs (45 atoms, 48 k-points): from 1.9 min (10 steps) to 2.8 min (11 steps) on 16 vCPUs, summing to 9.0 min."]}}